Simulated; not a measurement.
{"formula": "C32H22Cd2N6O14", "space_group": "P-1", "property": "Bader charges", "method": {"name": "r²SCAN+rVV10, with Bader's analysis of the density", "program": "our DFT code", "known_error": "In our tests on over 100 crystals, our DFT code's and VASP's mean charges of an element differed by 0.01 e in the median, and by about 0.3 e at most, in perchlorates, where our DFT code's match a calculation with all the electrons."}, "notes": ["Sites are numbered by element in the order of the structure's list, and are given only where an element's atoms differ by 0.05 e or more.", "A Bader charge is not an oxidation state: in a salt it's usually smaller, and in an alloy it also counts how the atoms share the space.", "Our own script averages the atoms' charges, and gives any maximum of the density on a bond between two like atoms of a non-metal or metalloid to those atoms.", "The remaining notes are on the crystal's structure and ground state.", "The gap in r²SCAN+rVV10 is typically 20 to 30% too narrow, by our tests."], "values": {"mean_charges_e": {"Cd": 1.41, "C": 0.43, "O": -1.03, "N": -0.75, "H": 0.11}, "charges_of_unlike_sites_e": {"C1": 1.74, "C2": -0.04, "C3": 1.73, "C4": -0.01, "C5": -0.01, "C6": 0.01, "C7": 0.01, "C8": 0.22, "C9": 0.55, "C10": 0.57, "C11": 0.34, "C12": 0.35, "C13": 1.52, "C14": -0.02, "C15": -0.02, "C16": -0.02, "O1": -1.28, "O2": -1.25, "O3": -1.24, "O4": -1.25, "O5": -1.24, "O6": -0.5, "O7": -0.49, "N1": -1.33, "N2": 0.37, "N3": -1.29, "H1": 0.15, "H2": 0.13, "H3": 0.14, "H4": 0.11, "H5": 0.1, "H6": 0.06, "H7": 0.1, "H8": 0.14, "H9": 0.08, "H10": 0.09, "H11": 0.05}, "mean_basin_volumes_Å3": {"Cd": 14.3, "C": 9.1, "O": 16.7, "N": 10.8, "H": 5.9}}, "structure": {"cell": {"a": 8.391, "b": 10.138, "c": 10.331, "alpha": 108.31, "beta": 95.06, "gamma": 102.06}, "sites": [["Cd", "2i", 0.0283, 0.0919, 0.3726], ["C", "2i", 0.0467, 0.8085, 0.2785], ["C", "2i", 0.0663, 0.5623, 0.2795], ["C", "2i", 0.0849, 0.317, 0.2814], ["C", "2i", 0.0932, 0.6692, 0.2198], ["C", "2i", 0.1142, 0.4352, 0.2213], ["C", "2i", 0.1699, 0.6501, 0.1033], ["C", "2i", 0.1945, 0.4173, 0.1073], ["C", "2i", 0.2224, 0.526, 0.0513], ["C", "2i", 0.328, 0.0561, 0.8219], ["C", "2i", 0.3316, 0.8751, 0.6219], ["C", "2i", 0.3796, 0.5698, 0.5663], ["C", "2i", 0.4267, 0.4456, 0.5993], ["C", "2i", 0.4197, 0.2117, 0.4347], ["C", "2i", 0.4221, 0.02, 0.2092], ["C", "2i", 0.4918, 0.0689, 0.8709], ["C", "2i", 0.4952, 0.8801, 0.6637], ["O", "2i", 0.0243, 0.849, 0.4027], ["O", "2i", 0.0136, 0.3324, 0.3855], ["O", "2i", 0.0387, 0.8821, 0.2015], ["O", "2i", 0.1355, 0.2072, 0.2242], ["O", "2i", 0.2977, 0.153, 0.475], ["O", "2i", 0.3344, 0.6056, 0.8848], ["O", "2i", 0.3554, 0.3976, 0.8887], ["N", "2i", 0.2502, 0.9611, 0.6992], ["N", "2i", 0.31, 0.5084, 0.9333], ["N", "2i", 0.4856, 0.3539, 0.4839], ["H", "2i", 0.0087, 0.5771, 0.3715], ["H", "2i", 0.1871, 0.7315, 0.0554], ["H", "2i", 0.2336, 0.3199, 0.0644], ["H", "2i", 0.2549, 0.1221, 0.8808], ["H", "2i", 0.2625, 0.8, 0.5234], ["H", "2i", 0.2679, 0.5301, 0.4885], ["H", "2i", 0.3209, 0.3808, 0.6235], ["H", "2i", 0.2941, 0.0136, 0.1746], ["H", "2i", 0.3531, 0.6417, 0.66], ["H", "2i", 0.4503, 0.8526, 0.029], ["H", "2i", 0.4748, 0.5127, 0.3108]], "relaxed_in": "r²SCAN+rVV10", "starting_structure": "a measured one from the Crystallography Open Database"}, "ground_state": {"method": "r²SCAN+rVV10", "program": "our DFT code", "energy_above_hull_meV_per_atom": 298, "magnetic_order": "none"}, "notes_on_the_results": {"notes": ["The basins leave out 7% of the cell, where the density is under 0.001 electrons per bohr³.", "The remaining notes are on the crystal's structure and ground state.", "Its volume ends 5% smaller than in the measured structure from which it began. The calculation leaves out thermal and zero-point expansion."]}, "run_times": {"this_property": ["Our DFT code, r²SCAN+rVV10 single point with Bader charges (76 atoms, 60 k-points): 79 s on 16 vCPUs (AMD EPYC)."]}}